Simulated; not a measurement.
{"formula": "CsGeF5", "space_group": "Imma", "property": "Bader charges", "method": {"name": "r²SCAN, with Bader's analysis of the density", "program": "our DFT code", "known_error": "In our tests on over 100 crystals, our DFT code's and VASP's mean charges of an element differed by 0.01 e in the median, and by about 0.3 e at most, in perchlorates, where our DFT code's match a calculation with all the electrons."}, "notes": ["A Bader charge is not an oxidation state: in a salt it's usually smaller, and in an alloy it also counts how the atoms share the space.", "Our own script averages the atoms' charges, and gives any maximum of the density on a bond between two like atoms of a non-metal or metalloid to those atoms.", "The remaining notes are on the crystal's structure and ground state.", "The gap of a halide in r²SCAN is typically 25 to 35% too narrow, by our tests."], "caution": "The crystal's structure or ground state is in some doubt; see the notes after the results.", "structure": {"cell": {"a": 7.585, "b": 8.263, "c": 8.155}, "sites": [["Cs", "4e", 0, 0.25, 0.7225], ["Ge", "4c", 0.25, 0.25, 0.25], ["F", "4e", 0, 0.25, 0.2961], ["F", "8g", 0.25, 0.0365, 0.25], ["F", "8i", 0.2108, 0.25, 0.0371]], "relaxed_in": "r²SCAN", "starting_structure": "a calculated one from the Alexandria database"}, "values": {"mean_charges_e": {"Cs": 0.96, "Ge": 2.8, "F": -0.75}, "mean_basin_volumes_Å3": {"Cs": 34.0, "Ge": 5.6, "F": 15.7}}, "ground_state": {"method": "r²SCAN", "program": "our DFT code", "energy_above_hull_meV_per_atom": 28, "magnetic_order": "none"}, "notes_on_the_results": {"notes": ["The basins leave out 7% of the cell, where the density is under 0.001 electrons per bohr³.", "The remaining notes are on the crystal's structure and ground state.", "The crystal lies 28 meV per atom above another structure of this formula, one built by analogy with a form of RbCrF₅, in space group Pmc2_1."]}, "run_times": {"this_property": ["Our DFT code, r²SCAN single point with Bader charges (14 atoms, 192 k-points): 26 s on 4 vCPUs (Intel Xeon)."]}}